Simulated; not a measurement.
{"formula": "CsAu2As", "space_group": "Cmcm", "property": "band gap", "method": {"name": "HSE06, without phonons or spin–orbit coupling, but for the values that name the coupling", "program": "dft", "known_error": "In our tests on 150 semiconductors to which it gave 1 to 4 eV, HSE06 missed the measured gap by 0.3 eV on average, and was up to about 1 eV too narrow in ionic ones."}, "notes": ["HSE06's band edges were sought on its k-mesh, at points where the ground state's bands lie at or near their edges, and where its own levels pointed to a narrower gap. So a place that symmetry doesn't fix is usually taken from those bands, and is only rough.", "The change that spin–orbit coupling makes to the gap is from HSE06 made self-consistent with it.", "Coordinates of k are in the reciprocal axes of the conventional cell."], "values": {"band_gap_eV": 1.5, "gap_type": "indirect", "valence_top_at": "near k = (0.52, 0, 0.42)", "conduction_bottom_at": "Γ", "least_direct_gap_eV": 1.67, "least_direct_gap_at": "Γ", "band_gap_with_spin_orbit_eV": 1.51, "least_direct_gap_with_spin_orbit_eV": 1.7}, "structure": {"cell": {"a": 4.737, "b": 14.576, "c": 7.412}, "sites": [["Cs", "4c", 0, 0.3639, 0.25], ["Au", "4a", 0, 0, 0], ["Au", "4c", 0, 0.6513, 0.25], ["As", "4c", 0, 0.1103, 0.25]], "relaxed_in": "r²SCAN+rVV10", "starting_structure": "a calculated one from the Alexandria database"}, "ground_state": {"method": "r²SCAN+rVV10", "program": "dft", "energy_above_hull_meV_per_atom": 56, "band_gap_eV": 1.01, "band_gap_with_spin_orbit_eV": 1.02, "magnetic_order": "none"}, "notes_on_the_results": {"notes": ["The remaining notes are on the crystal's structure and ground state.", "Another structure of this formula, one from our own calculations in space group Pnma, lies 28 meV per atom below the crystal."]}, "run_times": {"this_property": ["HSE06 single point with band energies, 2 runs (8 atoms): 27 s (36 k-points, bands at 1 k-point) and 29 s (72 k-points, bands at 4 k-points) on 16 vCPUs (Intel Xeon).", "HSE06+SOC single point with band energies (8 atoms, 36 k-points, bands at 1 k-point): 2.3 min on 32 vCPUs (AMD EPYC).", "Together these used 89 vCPU-minutes."]}}